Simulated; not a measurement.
{"formula": "TlPt2Se3", "space_group": "P-3m1", "property": "band gap", "method": {"name": "HSE06, without phonons or spin–orbit coupling, but for the values that name the coupling", "program": "dft", "known_error": "In our tests on nine compounds of Pd, Pt or Ir without moments, none an oxide, fluoride or chloride, HSE06 missed the measured gap by 0.3 eV on average, either way."}, "notes": ["HSE06's band edges were sought on its k-mesh, at points where the ground state's bands lie at or near their edges, and where its own levels pointed to a narrower gap. So a place that symmetry doesn't fix is usually taken from those bands, and is only rough.", "The change that spin–orbit coupling makes to the gap is from HSE06 made self-consistent with it.", "Coordinates of k are in the reciprocal axes of the conventional cell."], "values": {"band_gap_eV": 0.99, "gap_type": "indirect", "valence_top_at": "near k = (0, 0, 0.31)", "conduction_bottom_at": "near k = (0, 0.43, 0.07)", "least_direct_gap_eV": 1.13, "least_direct_gap_at": "near k = (0, 0.43, 0.07)", "band_gap_with_spin_orbit_eV": 0.91, "least_direct_gap_with_spin_orbit_eV": 1.04}, "structure": {"cell": {"a": 7.465, "c": 6.019}, "sites": [["Tl", "2d", "1/3", "2/3", 0.3448], ["Pt", "1a", 0, 0, 0], ["Pt", "3e", 0.5, 0, 0], ["Se", "6i", 0.1695, 0.8305, 0.7916]], "relaxed_in": "r²SCAN", "starting_structure": "a calculated one from the Materials Project"}, "ground_state": {"method": "r²SCAN", "program": "dft", "energy_above_hull_meV_per_atom": 0, "band_gap_eV": 0.7, "band_gap_with_spin_orbit_eV": 0.67, "magnetic_order": "none"}, "run_times": {"this_property": ["HSE06 single point with band energies, 2 runs (12 atoms): 22 s (18 k-points, bands at 2 k-points) and 55 s (80 k-points, bands at 8 k-points) on 16 vCPUs (AMD EPYC).", "HSE06 single point (12 atoms, 80 k-points): 70 s on 16 vCPUs (AMD EPYC).", "HSE06+SOC single point with band energies (12 atoms, 18 k-points, bands at 2 k-points): 1.7 min on 32 vCPUs (AMD EPYC).", "Together these used 94 vCPU-minutes."]}}